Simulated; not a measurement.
{"material": "amorphous Si₆₄Mg₃₆ oxynitride with 34% N", "family": "silicate glasses and oxynitrides", "design": {"base": "Si", "second": "Mg", "second_percent": 36, "third": null, "third_percent": 0, "fourth": null, "fourth_percent": 0, "nitrogen": 34}, "nominal_atomic_percent": {"Mg": 14.99, "N": 19.84, "O": 38.52, "Si": 26.65}, "method": "One cell of this glass, which learned potentials quenched from the melt and DFT then relaxed. One cell's values scatter about the glass's. Springs kept the hot anions from pairing. So fast a quench leaves more disorder than a real glass has, and the composition may really crystallise or unmix. VASP then calculated the cells in r²SCAN+rVV10 at one k-point, without spin. A cell counts as relaxed if no force is over 0.15 eV/Å. A learned potential proposes how the ions follow a strain or a field, and directions in which it slides are pinned. That can leave one cell's modulus a fifth too high. The moduli are Voigt's averages, an upper bound. Neighbours are counted within 1.32 times the cation's usual distance to its three nearest anions, and their means are over the cations. The mean bond length averages each kind of bond's median. The formation energy is from the elements' crystals and molecules, whose runs had their own cutoff and k-meshes, with no correction. The electrons' responses are plain r²SCAN's. The spectrum is of independent electrons on a finer mesh, with the empty bands raised by HSE06's shift. Tauc's line is fitted where α is 30,000 to 200,000 per cm, and no gap is given where it ends well below the cells' lowest transitions. The index is at 633 nm, from ε∞ in a finite field, with that spectrum's dispersion.", "check_against_measurements": {"summary": "Against measurements on dense films and bulk glasses of oxides and oxynitrides, this method's mean error, and its root-mean-square error in a change, were: density 1% low and 5% (45 cases); Young's modulus 18% low and 21% (29 cases); index 1% high and 3% (34 cases); dielectric constant κ 3% low and 37% (76 cases); Tauc gap 13% low and 23% (31 cases, and 1 with no value). Over amorphous materials of all sorts, they were 1% high and 2% for 50 bond lengths, and 1% high and 13% for 53 coordination numbers. No formation energy or thermal conductivity was compared.", "properties": {"density": {"bar": "met", "least_change_taken_as_resolved": "12%"}, "Young's modulus": {"bar": "missed, with an error in a change of 21% (23% among films), against a bar of 11% and 64% for predicting no change", "least_change_taken_as_resolved": "26%"}, "refractive index": {"bar": "missed, with an error in a change of 4.1% among films, against a bar of 3.5% and 19% for predicting no change", "least_change_taken_as_resolved": "7%"}, "dielectric constant κ": {"bar": "missed, with an error in a change of 37% (45% among films), against a bar of 15% and 90% for predicting no change", "least_change_taken_as_resolved": "45%"}, "Tauc gap": {"bar": "missed, with an error in a change of 23%, against a bar of 9% and 39% for predicting no change", "least_change_taken_as_resolved": "26%"}, "mean bond length": {"bar": "missed, with an error in a change of 2.7% among films, against a bar of 2% and 22% for predicting no change", "least_change_taken_as_resolved": "4%"}, "mean coordination number": {"bar": "missed, with an error in a change of 13% (15% among films), against a bar of 10% and 69% for predicting no change", "least_change_taken_as_resolved": "17%"}}}, "atoms_in_the_cell": {"Mg": 15, "N": 20, "O": 39, "Si": 27}, "density_g_per_cm3": 2.856, "youngs_modulus_gpa": 145.831, "mean_coordination": 4.286, "mean_bond_length_angstrom": 1.839, "formation_energy_ev_per_atom": -2.313, "static_dielectric_constant": 7.437, "refractive_index": 1.731, "tauc_gap_ev": 5.677, "bulk_modulus_gpa": 108.482, "shear_modulus_gpa": 57.146, "electronic_dielectric_constant": 2.939, "hse06_gap_between_levels_at_gamma_ev": 4.638, "failures": [], "structure_from_the_learned_potential": {"cubic_cell_side_angstrom": 10.589, "positions_angstrom": {"Mg": [[10.394, 0.884, 10.375], [3.995, 5.204, 1.461], [7.295, 4.776, 9.278], [4.203, 2.636, 2.893], [7.958, 9.863, 9.221], [1.832, 8.22, 0.718], [6.413, 7.257, 0.841], [5.416, 0.822, 5.156], [1.657, 2.658, 9.015], [4.427, 5.997, 8.386], [3.14, 6.948, 5.299], [7.365, 9.885, 2.624], [1.645, 1.939, 5.564], [0.826, 3.386, 1.626], [5.103, 10.576, 0.834]], "N": [[8.978, 0.712, 8.272], [5.28, 3.305, 6.543], [2.348, 8.294, 6.571], [6.47, 5.808, 7.576], [10.06, 2.765, 9.486], [3.465, 0.784, 2.461], [6.762, 4.902, 4.81], [3.407, 0.129, 5.218], [5.962, 8.681, 7.102], [7.624, 3.464, 2.375], [3.975, 4.713, 9.899], [7.903, 7.584, 5.198], [5.256, 3.189, 1.168], [3.568, 10.289, 8.001], [9.217, 5.326, 8.998], [0.583, 3.335, 4.091], [4.103, 5.453, 6.322], [1.237, 4.404, 10.178], [3.105, 2.04, 10.454], [0.268, 8.714, 1.787]], "O": [[8.002, 8.283, 1.448], [9.74, 4.492, 1.072], [4.977, 6.646, 2.214], [5.129, 7.761, 4.578], [6.578, 9.897, 4.637], [2.403, 6.35, 8.543], [5.802, 2.341, 4.022], [0.025, 7.371, 7.776], [7.638, 2.501, 10.354], [1.264, 0.647, 9.149], [9.26, 9.904, 6.2], [9.368, 4.957, 5.402], [6.722, 0.876, 1.59], [3.152, 3.333, 4.776], [3.222, 8.688, 3.185], [10.236, 2.144, 6.234], [9.989, 7.536, 10.31], [5.57, 9.066, 2.051], [2.632, 3.965, 2.41], [5.91, 0.804, 7.148], [7.345, 5.526, 0.598], [2.644, 6.528, 0.631], [1.089, 0.218, 6.644], [2.082, 5.81, 4.234], [5.306, 2.463, 9.119], [2.913, 10.072, 0.299], [2.475, 3.055, 7.176], [0.955, 1.397, 1.313], [5.945, 10.137, 9.475], [5.686, 7.336, 9.503], [9.128, 9.758, 3.64], [7.525, 2.969, 7.922], [1.244, 10.324, 3.757], [9.182, 10.038, 0.111], [8.544, 5.885, 3.058], [8.351, 2.661, 4.746], [1.764, 8.682, 9.246], [8.126, 7.883, 8.551], [10.568, 8.143, 4.587]], "Si": [[9.497, 6.94, 8.886], [1.989, 4.285, 3.914], [6.376, 8.494, 5.405], [2.447, 5.482, 9.998], [4.368, 3.101, 10.313], [9.469, 8.614, 0.849], [10.0, 0.597, 6.92], [6.581, 7.399, 8.147], [0.129, 9.223, 3.321], [3.628, 3.804, 6.328], [8.289, 4.907, 1.758], [2.525, 1.059, 1.065], [7.067, 3.338, 3.992], [4.729, 8.034, 2.96], [6.002, 2.37, 7.703], [2.444, 10.196, 9.282], [2.883, 10.302, 3.64], [1.611, 7.67, 7.927], [5.276, 10.071, 8.002], [8.196, 5.882, 4.663], [8.593, 2.21, 8.971], [6.796, 2.462, 1.221], [9.147, 8.794, 5.041], [9.794, 3.36, 5.089], [10.173, 4.375, 9.984], [5.792, 4.975, 6.243], [2.592, 9.958, 6.523]]}}, "structure_relaxed_by_dft": {"cubic_cell_side_angstrom": 10.562, "positions_angstrom": {"Mg": [[10.357, 0.882, 10.371], [4.008, 5.175, 1.434], [7.261, 4.767, 9.27], [4.186, 2.642, 2.898], [7.929, 9.839, 9.214], [1.859, 8.204, 0.723], [6.393, 7.256, 0.843], [5.414, 0.818, 5.135], [1.633, 2.642, 8.98], [4.403, 5.989, 8.343], [3.126, 6.927, 5.283], [7.354, 9.864, 2.616], [1.637, 1.939, 5.54], [0.835, 3.393, 1.593], [5.095, 10.538, 0.825]], "N": [[8.937, 0.713, 8.256], [5.264, 3.294, 6.523], [2.346, 8.275, 6.547], [6.449, 5.797, 7.561], [10.038, 2.757, 9.466], [3.471, 0.787, 2.452], [6.746, 4.893, 4.794], [3.416, 0.13, 5.202], [5.94, 8.661, 7.088], [7.604, 3.459, 2.369], [3.962, 4.686, 9.842], [7.889, 7.563, 5.196], [5.231, 3.177, 1.16], [3.558, 10.271, 7.985], [9.179, 5.315, 8.969], [0.577, 3.32, 4.087], [4.085, 5.44, 6.304], [1.235, 4.395, 10.16], [3.089, 2.02, 10.413], [0.284, 8.679, 1.787]], "O": [[7.993, 8.245, 1.471], [9.713, 4.488, 1.064], [4.971, 6.61, 2.218], [5.117, 7.738, 4.571], [6.57, 9.871, 4.617], [2.384, 6.324, 8.501], [5.784, 2.337, 4.007], [0.012, 7.366, 7.742], [7.614, 2.532, 10.324], [1.231, 0.633, 9.122], [9.259, 9.87, 6.2], [9.349, 4.944, 5.422], [6.711, 0.873, 1.577], [3.142, 3.322, 4.752], [3.211, 8.665, 3.171], [10.214, 2.146, 6.242], [9.972, 7.518, 10.278], [5.559, 9.031, 2.037], [2.623, 3.951, 2.391], [5.9, 0.791, 7.123], [7.311, 5.522, 0.606], [2.664, 6.517, 0.615], [1.095, 0.227, 6.616], [2.069, 5.806, 4.207], [5.295, 2.429, 9.093], [2.897, 10.04, 0.306], [2.452, 3.039, 7.151], [0.948, 1.402, 1.318], [5.929, 10.107, 9.466], [5.652, 7.32, 9.489], [9.116, 9.741, 3.638], [7.506, 2.974, 7.894], [1.247, 10.309, 3.751], [9.153, 10.008, 0.13], [8.551, 5.868, 3.061], [8.331, 2.649, 4.741], [1.762, 8.653, 9.221], [8.096, 7.873, 8.541], [10.556, 8.11, 4.578]], "Si": [[9.466, 6.926, 8.857], [1.973, 4.277, 3.893], [6.367, 8.471, 5.398], [2.445, 5.467, 9.962], [4.351, 3.083, 10.272], [9.456, 8.58, 0.858], [9.983, 0.597, 6.923], [6.551, 7.383, 8.132], [0.142, 9.197, 3.317], [3.612, 3.793, 6.311], [8.269, 4.903, 1.76], [2.517, 1.057, 1.068], [7.05, 3.333, 3.985], [4.715, 8.004, 2.955], [5.989, 2.36, 7.674], [2.431, 10.173, 9.259], [2.887, 10.281, 3.628], [1.602, 7.652, 7.896], [5.262, 10.043, 7.987], [8.185, 5.867, 4.664], [8.57, 2.214, 8.945], [6.777, 2.463, 1.219], [9.136, 8.766, 5.041], [9.768, 3.35, 5.093], [10.146, 4.372, 9.951], [5.775, 4.964, 6.228], [2.59, 9.936, 6.502]]}}, "run_times": ["melt and quench on the learned potential PET-MAD-S 1.6 (with VASP's single points, to correct its pressure), 6 runs (98 to 101 atoms): 3,503 to 6,251 s each on 4 vCPUs (Intel Xeon).", "r²SCAN+rVV10 relaxation in VASP, 6 runs (98 to 101 atoms): 179 to 387 s each on 16 vCPUs (AMD EPYC, Intel Xeon).", "r²SCAN response to a field in VASP, 4 runs (101 atoms): 445 to 802 s each on 16 vCPUs (AMD EPYC, Intel Xeon).", "r²SCAN+rVV10 force constants in VASP, 4 runs (101 atoms): 431 to 653 s each on 16 vCPUs (AMD EPYC).", "r²SCAN+rVV10 elastic constants in VASP, 6 runs (98 to 101 atoms): 452 to 756 s each on 16 vCPUs (AMD EPYC, Intel Xeon).", "HSE06 levels in VASP, 4 runs (101 atoms): 71 to 135 s each on 16 vCPUs (AMD EPYC, Intel Xeon).", "r²SCAN optical spectrum in VASP, 4 runs (101 atoms): 410 to 621 s each on 16 vCPUs (AMD EPYC, Intel Xeon)."]}